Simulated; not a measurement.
{"series": "Quadrupole couplings: split H₂ molecules in amorphous In–Ga–Zn oxide (In:Ga:Zn = 2:1:3)", "what_changes": "the site", "about": "These values are gathered from the members' own records, and the series may have further members that aren't given here. A pair of members is compared in the methods that have both. The methods disagree on it if two put it in opposite orders, each by more than any stated margin, and it's otherwise too close to tell if one is within that margin. Signs are counted likewise. A percentage is null where the mean size is within the margin. Agreement between methods doesn't show that they're right.", "quantities": [{"quantity": "the size of ²H's C_Q at a hydroxyl's H at charge 0, in MHz", "methods_and_checks": ["Plane-wave PAW DFT in VASP 6.6.1, with the potentials In_d, Ga_d_GW, Zn, O and H, at 450 eV, in a periodic amorphous cell of about 72 metal atoms, made self-consistent at the one k-point (¼, ¼, ¼). Each run begins with a rough one in PBEsol, which in a charged cell gives a BRMIX warning, as it starts from neutral atoms. Every run is a single point at a structure that r²SCAN relaxed in our DFT code, in a cell that a learned potential had quenched. A defect's structure is a minimum from a search about one site. It needn't be the lowest there, nor its charge the stable one. The cell has one defect for about 100 O, and a uniform background cancels any charge. Its O are matched to the perfect film's by the least movement, which also names any vacant site, and a distance from the defect is from the nearest of that site and its H. r²SCAN and LAK are meta-GGAs, and HSE06 is a screened hybrid. A quadrupole coupling, as NMR sees it, is C_Q = eQV_zz/h, where V_zz is the largest principal value in size of the electric field gradient at the nucleus, with the atoms at rest and no spin. η is that tensor's asymmetry, from 0 to 1, and near 1 the sign of C_Q means little. Q is 2.85783 for ²H, −25.58 for ¹⁷O, 772 for ¹¹⁵In, 107 for ⁷¹Ga and 122 for ⁶⁷Zn, in mb (Pyykkö, Mol. Phys. 116, 1328, 2018), the last good to 8%. The cores are frozen, so their polarisation is left out. The atoms described are any H, any hydroxyl's O, the nearest metal to any H on metal and, where electrons are trapped, the nearby metal or pair of metals whose spheres gain most s electrons in r²SCAN. Beside an H, those must also match the metals that hold the electrons in our DFT code. If that leaves no O or no metal, the most changed one is added, which is that within 4 Å whose 1s level the defect moves most, up or down. In, Ga and Zn count as bonded to O within 2.65, 2.35 and 2.5 Å, and to H within 2.45, 2.2 and 2.25, and H to O within 1.3. Against PySCF's r²SCAN with all electrons in 11 small molecules, the gradients at In, Ga and Zn were on average 10 to 12% too small with the usual potentials, and 2 to 4% with semicore ones, which free the next s and p shells. With either they were about 4% too small at O, and 3% too large at H. In four cells of amorphous InGaZnO₄, semicore potentials raised In's by 10%, Ga's by 9% and Zn's by 4%. No value here is corrected for that. In five defects' cells with the usual potentials, a cutoff of 600 eV or four k-points moved an element's in r²SCAN by under 1% on average. No larger cell was tried, and no second code has repeated a film. Against seven measured couplings of Zn, Ga and O in crystalline oxides and hydroxides, r²SCAN's median miss was 20%, which misses our bar of 15%, LAK's 20% and HSE06's 18%. r²SCAN's were 20 to 26% too small at three Ga, 43% at the one Zn, and up to 17% too large at three O. With semicore potentials, which we tried afterwards, its median miss was 18%. We found none at In or H, or in a film."], "members": [{"member": "cell 1, site 151, H 162 (In2Zn)", "note": "Its form lies over another that a wider search found at its site.", "r²SCAN": 0.232, "LAK": 0.229, "HSE06": 0.234}, {"member": "cell 1, site 151, from a later search, H 162 (In2Zn)", "r²SCAN": 0.241, "LAK": 0.238, "HSE06": 0.243}], "agreement": {"margin": 0.002, "all methods": {"on_each_member's_sign": {"agree": 2, "disagree": 0}, "on_each_pair's_order": {"agree": 1, "disagree": 0}}, "LAK against r²SCAN": {"on_each_member's_sign": {"agree": 2, "disagree": 0}, "on_each_pair's_order": {"agree": 1, "disagree": 0}, "mean_difference": -0.003, "mean_absolute_difference_as_percent_of_the_mean_size": 1.3, "mean_absolute_difference_in_changes_between_members_as_percent_of_their_mean_size": 0.0}, "HSE06 against r²SCAN": {"on_each_member's_sign": {"agree": 2, "disagree": 0}, "on_each_pair's_order": {"agree": 1, "disagree": 0}, "mean_difference": 0.002, "mean_absolute_difference_as_percent_of_the_mean_size": 0.8, "mean_absolute_difference_in_changes_between_members_as_percent_of_their_mean_size": 0.0}}}, {"quantity": "the size of ²H's C_Q at an H on metal at charge 0, in MHz", "methods_and_checks": ["Plane-wave PAW DFT in VASP 6.6.1, with the potentials In_d, Ga_d_GW, Zn, O and H, at 450 eV, in a periodic amorphous cell of about 72 metal atoms, made self-consistent at the one k-point (¼, ¼, ¼). Each run begins with a rough one in PBEsol, which in a charged cell gives a BRMIX warning, as it starts from neutral atoms. Every run is a single point at a structure that r²SCAN relaxed in our DFT code, in a cell that a learned potential had quenched. A defect's structure is a minimum from a search about one site. It needn't be the lowest there, nor its charge the stable one. The cell has one defect for about 100 O, and a uniform background cancels any charge. Its O are matched to the perfect film's by the least movement, which also names any vacant site, and a distance from the defect is from the nearest of that site and its H. r²SCAN and LAK are meta-GGAs, and HSE06 is a screened hybrid. A quadrupole coupling, as NMR sees it, is C_Q = eQV_zz/h, where V_zz is the largest principal value in size of the electric field gradient at the nucleus, with the atoms at rest and no spin. η is that tensor's asymmetry, from 0 to 1, and near 1 the sign of C_Q means little. Q is 2.85783 for ²H, −25.58 for ¹⁷O, 772 for ¹¹⁵In, 107 for ⁷¹Ga and 122 for ⁶⁷Zn, in mb (Pyykkö, Mol. Phys. 116, 1328, 2018), the last good to 8%. The cores are frozen, so their polarisation is left out. The atoms described are any H, any hydroxyl's O, the nearest metal to any H on metal and, where electrons are trapped, the nearby metal or pair of metals whose spheres gain most s electrons in r²SCAN. Beside an H, those must also match the metals that hold the electrons in our DFT code. If that leaves no O or no metal, the most changed one is added, which is that within 4 Å whose 1s level the defect moves most, up or down. In, Ga and Zn count as bonded to O within 2.65, 2.35 and 2.5 Å, and to H within 2.45, 2.2 and 2.25, and H to O within 1.3. Against PySCF's r²SCAN with all electrons in 11 small molecules, the gradients at In, Ga and Zn were on average 10 to 12% too small with the usual potentials, and 2 to 4% with semicore ones, which free the next s and p shells. With either they were about 4% too small at O, and 3% too large at H. In four cells of amorphous InGaZnO₄, semicore potentials raised In's by 10%, Ga's by 9% and Zn's by 4%. No value here is corrected for that. In five defects' cells with the usual potentials, a cutoff of 600 eV or four k-points moved an element's in r²SCAN by under 1% on average. No larger cell was tried, and no second code has repeated a film. Against seven measured couplings of Zn, Ga and O in crystalline oxides and hydroxides, r²SCAN's median miss was 20%, which misses our bar of 15%, LAK's 20% and HSE06's 18%. r²SCAN's were 20 to 26% too small at three Ga, 43% at the one Zn, and up to 17% too large at three O. With semicore potentials, which we tried afterwards, its median miss was 18%. We found none at In or H, or in a film."], "members": [{"member": "cell 1, site 151, H 163 (Zn2)", "note": "Its form lies over another that a wider search found at its site.", "r²SCAN": 0.047, "LAK": 0.048, "HSE06": 0.049}, {"member": "cell 1, site 151, from a later search, H 163 (Zn2)", "r²SCAN": 0.049, "LAK": 0.05, "HSE06": 0.051}], "agreement": {"margin": 0.002, "all methods": {"on_each_member's_sign": {"agree": 2, "disagree": 0}, "on_each_pair's_order": {"agree": 0, "disagree": 0, "too_close_to_tell": 1}}, "LAK against r²SCAN": {"on_each_member's_sign": {"agree": 2, "disagree": 0}, "on_each_pair's_order": {"agree": 0, "disagree": 0, "too_close_to_tell": 1}, "mean_difference": 0.001, "mean_absolute_difference_as_percent_of_the_mean_size": 2.1, "mean_absolute_difference_in_changes_between_members_as_percent_of_their_mean_size": 0.0}, "HSE06 against r²SCAN": {"on_each_member's_sign": {"agree": 2, "disagree": 0}, "on_each_pair's_order": {"agree": 0, "disagree": 0, "too_close_to_tell": 1}, "mean_difference": 0.002, "mean_absolute_difference_as_percent_of_the_mean_size": 4.2, "mean_absolute_difference_in_changes_between_members_as_percent_of_their_mean_size": 0.0}}}, {"quantity": "the size of ¹⁷O's C_Q at a hydroxyl's O at charge 0, in MHz", "methods_and_checks": ["Plane-wave PAW DFT in VASP 6.6.1, with the potentials In_d, Ga_d_GW, Zn, O and H, at 450 eV, in a periodic amorphous cell of about 72 metal atoms, made self-consistent at the one k-point (¼, ¼, ¼). Each run begins with a rough one in PBEsol, which in a charged cell gives a BRMIX warning, as it starts from neutral atoms. Every run is a single point at a structure that r²SCAN relaxed in our DFT code, in a cell that a learned potential had quenched. A defect's structure is a minimum from a search about one site. It needn't be the lowest there, nor its charge the stable one. The cell has one defect for about 100 O, and a uniform background cancels any charge. Its O are matched to the perfect film's by the least movement, which also names any vacant site, and a distance from the defect is from the nearest of that site and its H. r²SCAN and LAK are meta-GGAs, and HSE06 is a screened hybrid. A quadrupole coupling, as NMR sees it, is C_Q = eQV_zz/h, where V_zz is the largest principal value in size of the electric field gradient at the nucleus, with the atoms at rest and no spin. η is that tensor's asymmetry, from 0 to 1, and near 1 the sign of C_Q means little. Q is 2.85783 for ²H, −25.58 for ¹⁷O, 772 for ¹¹⁵In, 107 for ⁷¹Ga and 122 for ⁶⁷Zn, in mb (Pyykkö, Mol. Phys. 116, 1328, 2018), the last good to 8%. The cores are frozen, so their polarisation is left out. The atoms described are any H, any hydroxyl's O, the nearest metal to any H on metal and, where electrons are trapped, the nearby metal or pair of metals whose spheres gain most s electrons in r²SCAN. Beside an H, those must also match the metals that hold the electrons in our DFT code. If that leaves no O or no metal, the most changed one is added, which is that within 4 Å whose 1s level the defect moves most, up or down. In, Ga and Zn count as bonded to O within 2.65, 2.35 and 2.5 Å, and to H within 2.45, 2.2 and 2.25, and H to O within 1.3. Against PySCF's r²SCAN with all electrons in 11 small molecules, the gradients at In, Ga and Zn were on average 10 to 12% too small with the usual potentials, and 2 to 4% with semicore ones, which free the next s and p shells. With either they were about 4% too small at O, and 3% too large at H. In four cells of amorphous InGaZnO₄, semicore potentials raised In's by 10%, Ga's by 9% and Zn's by 4%. No value here is corrected for that. In five defects' cells with the usual potentials, a cutoff of 600 eV or four k-points moved an element's in r²SCAN by under 1% on average. No larger cell was tried, and no second code has repeated a film. Against seven measured couplings of Zn, Ga and O in crystalline oxides and hydroxides, r²SCAN's median miss was 20%, which misses our bar of 15%, LAK's 20% and HSE06's 18%. r²SCAN's were 20 to 26% too small at three Ga, 43% at the one Zn, and up to 17% too large at three O. With semicore potentials, which we tried afterwards, its median miss was 18%. We found none at In or H, or in a film."], "members": [{"member": "cell 1, site 151, O 115 (In2Zn)", "note": "Its form lies over another that a wider search found at its site.", "r²SCAN": 4.55, "LAK": 4.89, "HSE06": 4.54}, {"member": "cell 1, site 151, from a later search, O 115 (In2Zn)", "r²SCAN": 4.71, "LAK": 5.06, "HSE06": 4.7}], "agreement": {"margin": 0.02, "all methods": {"on_each_member's_sign": {"agree": 2, "disagree": 0}, "on_each_pair's_order": {"agree": 1, "disagree": 0}}, "LAK against r²SCAN": {"on_each_member's_sign": {"agree": 2, "disagree": 0}, "on_each_pair's_order": {"agree": 1, "disagree": 0}, "mean_difference": 0.345, "mean_absolute_difference_as_percent_of_the_mean_size": 7.5, "mean_absolute_difference_in_changes_between_members_as_percent_of_their_mean_size": 6.2}, "HSE06 against r²SCAN": {"on_each_member's_sign": {"agree": 2, "disagree": 0}, "on_each_pair's_order": {"agree": 1, "disagree": 0}, "mean_difference": -0.01, "mean_absolute_difference_as_percent_of_the_mean_size": 0.2, "mean_absolute_difference_in_changes_between_members_as_percent_of_their_mean_size": 0.0}}}, {"quantity": "the size of ⁶⁷Zn's C_Q at the nearest metal to an H on metal at charge 0, in MHz", "methods_and_checks": ["Plane-wave PAW DFT in VASP 6.6.1, with the potentials In_d, Ga_d_GW, Zn, O and H, at 450 eV, in a periodic amorphous cell of about 72 metal atoms, made self-consistent at the one k-point (¼, ¼, ¼). Each run begins with a rough one in PBEsol, which in a charged cell gives a BRMIX warning, as it starts from neutral atoms. Every run is a single point at a structure that r²SCAN relaxed in our DFT code, in a cell that a learned potential had quenched. A defect's structure is a minimum from a search about one site. It needn't be the lowest there, nor its charge the stable one. The cell has one defect for about 100 O, and a uniform background cancels any charge. Its O are matched to the perfect film's by the least movement, which also names any vacant site, and a distance from the defect is from the nearest of that site and its H. r²SCAN and LAK are meta-GGAs, and HSE06 is a screened hybrid. A quadrupole coupling, as NMR sees it, is C_Q = eQV_zz/h, where V_zz is the largest principal value in size of the electric field gradient at the nucleus, with the atoms at rest and no spin. η is that tensor's asymmetry, from 0 to 1, and near 1 the sign of C_Q means little. Q is 2.85783 for ²H, −25.58 for ¹⁷O, 772 for ¹¹⁵In, 107 for ⁷¹Ga and 122 for ⁶⁷Zn, in mb (Pyykkö, Mol. Phys. 116, 1328, 2018), the last good to 8%. The cores are frozen, so their polarisation is left out. The atoms described are any H, any hydroxyl's O, the nearest metal to any H on metal and, where electrons are trapped, the nearby metal or pair of metals whose spheres gain most s electrons in r²SCAN. Beside an H, those must also match the metals that hold the electrons in our DFT code. If that leaves no O or no metal, the most changed one is added, which is that within 4 Å whose 1s level the defect moves most, up or down. In, Ga and Zn count as bonded to O within 2.65, 2.35 and 2.5 Å, and to H within 2.45, 2.2 and 2.25, and H to O within 1.3. Against PySCF's r²SCAN with all electrons in 11 small molecules, the gradients at In, Ga and Zn were on average 10 to 12% too small with the usual potentials, and 2 to 4% with semicore ones, which free the next s and p shells. With either they were about 4% too small at O, and 3% too large at H. In four cells of amorphous InGaZnO₄, semicore potentials raised In's by 10%, Ga's by 9% and Zn's by 4%. No value here is corrected for that. In five defects' cells with the usual potentials, a cutoff of 600 eV or four k-points moved an element's in r²SCAN by under 1% on average. No larger cell was tried, and no second code has repeated a film. Against seven measured couplings of Zn, Ga and O in crystalline oxides and hydroxides, r²SCAN's median miss was 20%, which misses our bar of 15%, LAK's 20% and HSE06's 18%. r²SCAN's were 20 to 26% too small at three Ga, 43% at the one Zn, and up to 17% too large at three O. With semicore potentials, which we tried afterwards, its median miss was 18%. We found none at In or H, or in a film."], "members": [{"member": "cell 1, site 151, Zn 49 (4 O and 1 H)", "note": "Its form lies over another that a wider search found at its site.", "r²SCAN": 7.2, "LAK": 7.4, "HSE06": 7.5}, {"member": "cell 1, site 151, from a later search, Zn 49 (3 O and 1 H)", "r²SCAN": 8.2, "LAK": 8.3, "HSE06": 8.4}], "agreement": {"margin": 0.2, "all methods": {"on_each_member's_sign": {"agree": 2, "disagree": 0}, "on_each_pair's_order": {"agree": 1, "disagree": 0}}, "LAK against r²SCAN": {"on_each_member's_sign": {"agree": 2, "disagree": 0}, "on_each_pair's_order": {"agree": 1, "disagree": 0}, "mean_difference": 0.15, "mean_absolute_difference_as_percent_of_the_mean_size": 1.9, "mean_absolute_difference_in_changes_between_members_as_percent_of_their_mean_size": 10.0}, "HSE06 against r²SCAN": {"on_each_member's_sign": {"agree": 2, "disagree": 0}, "on_each_pair's_order": {"agree": 1, "disagree": 0}, "mean_difference": 0.25, "mean_absolute_difference_as_percent_of_the_mean_size": 3.2, "mean_absolute_difference_in_changes_between_members_as_percent_of_their_mean_size": 10.0}}}]}